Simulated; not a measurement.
{"formula": "HgCd4Se5", "space_group": "P3m1", "property": "orbital make-up of the electronic states", "method": {"name": "r²SCAN+rVV10, with Löwdin's projections of the states", "program": "our DFT code", "known_error": "In our tests on 61 crystals, our DFT code and VASP agreed within 0.05 eV on a centre and 1 point on a share nine times in ten, but another choice of orbitals often changes a share by 10 to 60% of itself, and typically moves a centre by 0.1 eV, or by 0.3 for an early metal's d and 0.7 for a metal's p."}, "notes": ["Our DFT code projects the states on free atoms' orbitals, made orthogonal by Löwdin's method, and our own script averages over energy, so counts and shares are approximate.", "A shell's centre is the mean energy of the middle 80% of its filled states, over all its element's atoms, and its marks are the means around their 10% and 90% points. Its count includes its share of the bonds, so a formally empty shell has one too.", "In our tests against measurement (in arXiv:1505.05245 and arXiv:2007.11150), r²SCAN put the d states of Zn and Cd 1.6 to 3.2 eV too high.", "Energies are from the valence-band top, and states are counted down to −17 eV. A shell may have gaps between its marks, so its centre is a mean and needn't be a level. Weight in a distant band can pull a mark far out, and the centre too.", "The shares of the highest filled and the lowest empty state are means over any states that are degenerate with them. Those within 0.3 eV can differ, since a flatter band nearby can outweigh that state.", "These states are calculated without spin–orbit coupling, which would split Hg 5d and Se 4p."], "caution": "Some of these results are doubtful; see the notes after them.", "structure": {"cell": {"a": 4.322, "c": 35.27}, "sites": [["Hg", "1a", 0, 0, 0], ["Hg", "1a", 0, 0, 0.2008], ["Cd", "1a", 0, 0, 0.4006], ["Cd", "1a", 0, 0, 0.6], ["Cd", "1a", 0, 0, 0.7995], ["Cd", "1b", "1/3", "2/3", 0.0998], ["Cd", "1b", "1/3", "2/3", 0.3008], ["Cd", "1b", "1/3", "2/3", 0.5003], ["Cd", "1b", "1/3", "2/3", 0.6997], ["Cd", "1b", "1/3", "2/3", 0.8991], ["Se", "1a", 0, 0, 0.0755], ["Se", "1a", 0, 0, 0.2763], ["Se", "1a", 0, 0, 0.4756], ["Se", "1a", 0, 0, 0.6751], ["Se", "1a", 0, 0, 0.8745], ["Se", "1b", "1/3", "2/3", 0.175], ["Se", "1b", "1/3", "2/3", 0.3759], ["Se", "1b", "1/3", "2/3", 0.5753], ["Se", "1b", "1/3", "2/3", 0.7748], ["Se", "1b", "1/3", "2/3", 0.9742]], "relaxed_in": "r²SCAN+rVV10", "starting_structure": "a calculated one from the Materials Project"}, "values": {"filled_shells": {"Hg 5d": {"electrons_per_atom": 10.0, "centre_eV": -6.43, "lower_mark_eV": -6.8, "upper_mark_eV": -5.2}, "Cd 4d": {"electrons_per_atom": 10.0, "centre_eV": -8.12, "lower_mark_eV": -8.3, "upper_mark_eV": -7.8}, "Se 4p": {"electrons_per_atom": 5.1, "centre_eV": -2.25, "lower_mark_eV": -5.1, "upper_mark_eV": -0.9}}, "shares_within_0.3_eV_of_the_valence_band_top_percent": {"Se 4p": 88, "Hg 5d": 8, "Cd 4d": 2, "the rest": 2}, "shares_within_0.3_eV_of_the_conduction_band_bottom_percent": {"Se 4p": 24, "Hg 5d": 1, "Cd 4d": 1, "the rest": 75}, "shares_of_the_highest_filled_state_percent": {"Se 4p": 88, "Hg 5d": 9, "Cd 4d": 2, "the rest": 1}, "shares_of_the_lowest_empty_state_percent": {"Se 4p": 10, "the rest": 90}}, "ground_state": {"method": "r²SCAN+rVV10", "program": "our DFT code", "energy_above_hull_meV_per_atom": 7, "magnetic_order": "none"}, "notes_on_the_results": {"notes": ["At the conduction-band bottom the band is so light that few k-points lie near it, so the shares within 0.3 eV of it may be off by 10 points.", "The rest of the states lies in shells that aren't named, such as most elements' outer s, or in no orbital, as between the atoms. At the conduction-band bottom it is so large that the named shells are a poor description. Most metals' empty p shells aren't projected on, so their neighbours' counts and shares take in part of that weight.", "The remaining notes are on the crystal's structure and ground state.", "The ground state's band edges weren't searched for again with spin–orbit coupling, so its gap with that may be too wide.", "In r²SCAN+rVV10, a gap as narrow as this crystal's is often half the real one, or less."]}, "run_times": {"this_property": ["Our DFT code, r²SCAN+rVV10 single point with density of states (20 atoms, 192 k-points, 675-point k-mesh for the density of states): 2.2 min on 16 vCPUs (AMD EPYC)."]}}